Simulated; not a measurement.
{"formula": "Sr3Pd8Ag", "space_group": "R3m", "property": "Bader charges", "method": {"name": "r²SCAN, with Bader's analysis of the density", "program": "our DFT code", "known_error": "In our tests on over 100 crystals, our DFT code's and VASP's mean charges of an element differed by 0.01 e in the median, and by about 0.3 e at most, in perchlorates, where our DFT code's match a calculation with all the electrons."}, "notes": ["Sites are numbered by element in the order of the structure's list, and are given only where an element's atoms differ by 0.05 e or more.", "A Bader charge is not an oxidation state: in a salt it's usually smaller, and in an alloy it also counts how the atoms share the space.", "Our own script averages the atoms' charges, and gives any maximum of the density on a bond between two like atoms of a non-metal or metalloid to those atoms.", "Electrons between the atoms, as in an electride, count as an atom's unless the density has a maximum there."], "values": {"mean_charges_e": {"Sr": 1.35, "Pd": -0.51, "Ag": 0.01}, "charges_of_unlike_sites_e": {"Pd1": -0.38, "Pd2": -0.63, "Pd3": -0.53, "Pd4": -0.49}, "mean_basin_volumes_Å3": {"Sr": 17.2, "Pd": 20.0, "Ag": 20.5}}, "structure": {"cell": {"a": 5.481, "c": 26.773}, "sites": [["Sr", "3a", 0, 0, 0], ["Sr", "3a", 0, 0, 0.1289], ["Sr", "3a", 0, 0, 0.5133], ["Pd", "3a", 0, 0, 0.317], ["Pd", "3a", 0, 0, 0.8173], ["Pd", "9b", 0.1671, 0.8329, 0.3994], ["Pd", "9b", 0.1667, 0.8333, 0.9018], ["Ag", "3a", 0, 0, 0.6362]], "relaxed_in": "r²SCAN", "starting_structure": "a calculated one from the Alexandria database"}, "ground_state": {"method": "r²SCAN", "program": "our DFT code", "energy_above_hull_meV_per_atom": 25, "magnetic_order": "none"}, "run_times": {"this_property": ["Our DFT code, r²SCAN single point with Bader charges (12 atoms, 500 k-points): 49 s on 4 vCPUs (AMD EPYC)."]}}